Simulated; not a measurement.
{"formula": "Ag5AuSe4", "space_group": "C2/m", "property": "orbital make-up of the electronic states", "method": {"name": "r²SCAN, with Löwdin's projections of the states", "program": "our DFT code", "known_error": "In our tests on 61 crystals, our DFT code and VASP agreed within 0.05 eV on a centre and 1 point on a share nine times in ten, but another choice of orbitals often changes a share by 10 to 60% of itself, and typically moves a centre by 0.1 eV, or by 0.3 for an early metal's d and 0.7 for a metal's p."}, "notes": ["Our DFT code projects the states on free atoms' orbitals, made orthogonal by Löwdin's method, and our own script averages over energy, so counts and shares are approximate.", "A shell's centre is the mean energy of the middle 80% of its filled states, over all its element's atoms, and its marks are the means around their 10% and 90% points. Its count includes its share of the bonds, so a formally empty shell has one too.", "Energies are from the Fermi level, and states are counted down to −12 eV, or −17 for Se 4p. A shell may have gaps between its marks, so its centre is a mean and needn't be a level. Weight in a distant band can pull a mark far out, and the centre too.", "Densities of states are of both spins, and are converged to about 5%, except beside narrow peaks and in dips. Those at the Fermi level are averaged over about 0.1 eV, so beside a steep edge they take in its tail.", "The rest of the states lies in shells that aren't named, such as most elements' outer s, or in no orbital, as between the atoms. Most metals' empty p shells aren't projected on, so their neighbours' counts and shares take in part of that weight.", "These states are calculated without spin–orbit coupling, which would split Au 5d and Se 4p.", "The remaining notes are on the crystal's structure and ground state.", "r²SCAN puts Cu's and Ag's filled d levels too high, so such a compound's gap is typically 0.6 to 1.1 eV too narrow, and can close."], "structure": {"cell": {"a": 17.826, "b": 3.956, "c": 6.37, "beta": 107.3}, "sites": [["Ag", "2a", 0, 0, 0], ["Ag", "4i", 0.2908, 0, 0.9163], ["Ag", "4i", 0.3095, 0, 0.3834], ["Au", "2c", 0, 0, 0.5], ["Se", "4i", 0.1523, 0, 0.275], ["Se", "4i", 0.4375, 0, 0.2563]], "relaxed_in": "r²SCAN", "starting_structure": "a calculated one from the Alexandria database"}, "values": {"filled_shells": {"Ag 4d": {"electrons_per_atom": 9.8, "centre_eV": -4.27, "lower_mark_eV": -5.5, "upper_mark_eV": -2.9}, "Au 5d": {"electrons_per_atom": 9.4, "centre_eV": -4.9, "lower_mark_eV": -6.5, "upper_mark_eV": -3.0}, "Se 4p": {"electrons_per_atom": 4.7, "centre_eV": -3.37, "lower_mark_eV": -6.2, "upper_mark_eV": -0.9}}, "states_at_the_fermi_level_per_eV_per_atom": 0.19, "mean_states_per_eV_per_atom_in_ranges_from_the_fermi_level": {"−1.5 to 0 eV": 0.44, "−0.3 to 0 eV": 0.14, "0 to 0.3 eV": 0.36, "0 to 1.5 eV": 0.24}, "shares_at_the_fermi_level_percent": {"Se 4p": 67, "Ag 4d": 14, "Au 5d": 7, "the rest": 13}, "states_at_the_fermi_level_per_eV_per_atom_of_its_element": {"Ag 4d": 0.053, "Au 5d": 0.13, "Se 4p": 0.32}}, "ground_state": {"method": "r²SCAN", "program": "our DFT code", "energy_above_hull_meV_per_atom": 69, "magnetic_order": "none"}, "notes_on_the_results": {"notes": ["Within 1.5 eV of the Fermi level the density of states, per eV and atom and averaged over about 0.1 eV, is highest (0.70) at −1.45 eV. Within 1.5 eV of the Fermi level it is lowest (0.13) at the upper end of that range."]}, "run_times": {"this_property": ["Our DFT code, r²SCAN single point with density of states (10 atoms, 486 k-points, 3,179-point k-mesh for the density of states): 2.0 min on 16 vCPUs (Intel Xeon)."]}}